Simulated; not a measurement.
{"formula": "Sc5MgAu6", "space_group": "Immm", "property": "orbital make-up of the electronic states", "method": {"name": "r²SCAN, with Löwdin's projections of the states", "program": "our DFT code", "known_error": "In our tests on 61 crystals, our DFT code and VASP agreed within 0.05 eV on a centre and 1 point on a share nine times in ten, but another choice of orbitals often changes a share by 10 to 60% of itself, and typically moves a centre by 0.1 eV, or by 0.3 for an early metal's d and 0.7 for a metal's p."}, "notes": ["Our DFT code projects the states on free atoms' orbitals, made orthogonal by Löwdin's method, and our own script averages over energy, so counts and shares are approximate.", "A shell's centre is the mean energy of the middle 80% of its filled states, over all its element's atoms, and its marks are the means around their 10% and 90% points. Its count includes its share of the bonds, so a formally empty shell has one too.", "Energies are from the Fermi level, and states are counted down to −12 eV, or −17 for Sc 3d. A shell may have gaps between its marks, so its centre is a mean and needn't be a level. Weight in a distant band can pull a mark far out, and the centre too.", "Densities of states are of both spins, and are converged to about 5%, except beside narrow peaks and in dips. Those at the Fermi level are averaged over about 0.1 eV, so beside a steep edge they take in its tail.", "The rest of the states lies in shells that aren't named, such as most elements' outer s, or in no orbital, as between the atoms. Most metals' empty p shells aren't projected on, so their neighbours' counts and shares take in part of that weight.", "The d shell of Sc is wide enough to take in part of the neighbours' states, so its weight in the filled states and at the Fermi level can be too high.", "These states are calculated without spin–orbit coupling, which would split Au 5d."], "values": {"filled_shells": {"Sc 3d": {"electrons_per_atom": 1.9, "centre_eV": -2.51, "lower_mark_eV": -5.9, "upper_mark_eV": -0.3}, "Au 5d": {"electrons_per_atom": 9.6, "centre_eV": -5.21, "lower_mark_eV": -6.0, "upper_mark_eV": -4.1}}, "states_at_the_fermi_level_per_eV_per_atom": 0.54, "mean_states_per_eV_per_atom_in_ranges_from_the_fermi_level": {"−1.5 to 0 eV": 0.5, "−0.3 to 0 eV": 0.52, "0 to 0.3 eV": 0.57, "0 to 1.5 eV": 0.92}, "shares_at_the_fermi_level_percent": {"Sc 3d": 58, "Au 5d": 8, "the rest": 34}, "states_at_the_fermi_level_per_eV_per_atom_of_its_element": {"Sc 3d": 0.75, "Au 5d": 0.084}}, "structure": {"cell": {"a": 4.747, "b": 6.784, "c": 14.259}, "sites": [["Sc", "2a", 0, 0, 0], ["Sc", "4i", 0, 0, 0.3388], ["Sc", "4j", 0.5, 0, 0.168], ["Mg", "2d", 0.5, 0, 0.5], ["Au", "4h", 0, 0.259, 0.5], ["Au", "8l", 0, 0.2413, 0.1721]], "relaxed_in": "r²SCAN", "starting_structure": "a calculated one from the Alexandria database"}, "ground_state": {"method": "r²SCAN", "program": "our DFT code", "energy_above_hull_meV_per_atom": 7, "magnetic_order": "none"}, "notes_on_the_results": {"notes": ["Within 1.5 eV of the Fermi level the density of states, per eV and atom and averaged over about 0.1 eV, is highest (1.28) at +0.75 eV. Within 1.5 eV of the Fermi level it is lowest (0.25) at the lower end of that range."]}, "run_times": {"this_property": ["Our DFT code, r²SCAN single point with density of states (12 atoms, 8×8×8 k-mesh, 15×15×15 k-mesh for the density of states): 62 s on 16 vCPUs (AMD EPYC)."]}}